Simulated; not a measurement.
{"formula": "HfCl4", "space_group": "C2/c", "property": "orbital make-up of the electronic states", "method": {"name": "r²SCAN+rVV10, with Löwdin's projections of the states", "program": "our DFT code", "known_error": "In our tests on 61 crystals, our DFT code and VASP agreed within 0.05 eV on a centre and 1 point on a share nine times in ten, but another choice of orbitals often changes a share by 10 to 60% of itself, and typically moves a centre by 0.1 eV, or by 0.3 for an early metal's d and 0.7 for a metal's p."}, "notes": ["Our DFT code projects the states on free atoms' orbitals, made orthogonal by Löwdin's method, and our own script averages over energy, so counts and shares are approximate.", "A shell's centre is the mean energy of the middle 80% of its filled states, over all its element's atoms, and its marks are the means around their 10% and 90% points. Its count includes its share of the bonds, so a formally empty shell has one too.", "Energies are from the valence-band top, and states are counted down to −17 eV. A shell may have gaps between its marks, so its centre is a mean and needn't be a level. Weight in a distant band can pull a mark far out, and the centre too.", "The shares of the highest filled and the lowest empty state are means over any states that are degenerate with them. Those within 0.3 eV can differ, since a flatter band nearby can outweigh that state.", "The rest of the states lies in shells that aren't named, such as most elements' outer s, or in no orbital, as between the atoms. Most metals' empty p shells aren't projected on, so their neighbours' counts and shares take in part of that weight.", "These states are calculated without spin–orbit coupling, which would split Hf 5d.", "The remaining notes are on the crystal's structure and ground state.", "The gap of a halide in r²SCAN+rVV10 is typically 25 to 35% too narrow, by our tests."], "values": {"filled_shells": {"Hf 5d": {"electrons_per_atom": 2.4, "centre_eV": null, "lower_mark_eV": null, "upper_mark_eV": -1.1}, "Cl 3p": {"electrons_per_atom": 5.3, "centre_eV": -1.68, "lower_mark_eV": -3.4, "upper_mark_eV": -0.4}}, "shares_within_0.3_eV_of_the_valence_band_top_percent": {"Cl 3p": 98, "Hf 5d": 1, "the rest": 1}, "shares_within_0.3_eV_of_the_conduction_band_bottom_percent": {"Hf 5d": 73, "Cl 3p": 20, "the rest": 7}, "shares_of_the_highest_filled_state_percent": {"Cl 3p": 99, "the rest": 1}, "shares_of_the_lowest_empty_state_percent": {"Hf 5d": 73, "Cl 3p": 20, "the rest": 7}}, "structure": {"cell": {"a": 7.139, "b": 14.648, "c": 6.161, "beta": 123.63}, "sites": [["Hf", "4e", 0, 0.0822, 0.25], ["Cl", "8f", 0.2303, 0.0545, 0.7264], ["Cl", "8f", 0.2519, 0.1826, 0.2562]], "relaxed_in": "r²SCAN+rVV10", "starting_structure": "a calculated one from the Alexandria database"}, "ground_state": {"method": "r²SCAN+rVV10", "program": "our DFT code", "energy_above_hull_meV_per_atom": 0, "magnetic_order": "none"}, "notes_on_the_results": {"notes": ["Part of Hf 5d lies far down, among the s bands, which pull its lower mark down to −13.6 eV, and can pull its centre too, which comes out at −3.54 eV, so neither is given as a value."]}, "run_times": {"this_property": ["Our DFT code, r²SCAN+rVV10 single point with density of states (10 atoms, 5×5×5 k-mesh, 11×11×11 k-mesh for the density of states): 63 s on 16 vCPUs (Intel Xeon)."]}}